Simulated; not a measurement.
{"formula": "Mg2TiO4", "space_group": "Imma", "property": "orbital make-up of the electronic states", "method": {"name": "r²SCAN, with Löwdin's projections of the states", "program": "our DFT code", "known_error": "In our tests on 61 crystals, our DFT code and VASP agreed within 0.05 eV on a centre and 1 point on a share nine times in ten, but another choice of orbitals often changes a share by 10 to 60% of itself, and typically moves a centre by 0.1 eV, or by 0.3 for an early metal's d and 0.7 for a metal's p."}, "notes": ["Our DFT code projects the states on free atoms' orbitals, made orthogonal by Löwdin's method, and our own script averages over energy, so counts and shares are approximate.", "A shell's centre is the mean energy of the middle 80% of its filled states, over all its element's atoms, and its marks are the means around their 10% and 90% points. Its count includes its share of the bonds, so a formally empty shell has one too.", "What a shell has below the lowest energy that is counted, as in the 2s bands of N, O and F, is left out, so its count can be short.", "Energies are from the valence-band top, and states are counted down to −12 eV. A shell may have gaps between its marks, so its centre is a mean and needn't be a level. Weight in a distant band can pull a mark far out, and the centre too.", "The shares of the highest filled and the lowest empty state are means over any states that are degenerate with them. Those within 0.3 eV can differ, since a flatter band nearby can outweigh that state.", "The rest of the states lies in shells that aren't named, such as most elements' outer s, or in no orbital, as between the atoms. Most metals' empty p shells aren't projected on, so their neighbours' counts and shares take in part of that weight.", "The remaining notes are on the crystal's structure and ground state.", "In a wide-gap oxide of Ti, V, Nb, Ta, Mo or W, the gap in r²SCAN is typically 0 to 15% below the measured edge of absorption, by our tests."], "caution": "The crystal's structure or ground state is in some doubt; see the notes after the results.", "structure": {"cell": {"a": 5.932, "b": 5.97, "c": 8.461}, "sites": [["Mg", "4c", 0.25, 0.25, 0.25], ["Mg", "4e", 0, 0.25, 0.636], ["Ti", "4a", 0, 0, 0], ["O", "8h", 0, 0.0147, 0.2272], ["O", "8i", 0.2247, 0.25, 0.0021]], "relaxed_in": "r²SCAN", "starting_structure": "a calculated one from the Materials Project"}, "values": {"filled_shells": {"Ti 3d": {"electrons_per_atom": 1.9, "centre_eV": -2.95, "lower_mark_eV": -4.1, "upper_mark_eV": -1.4}, "O 2p": {"electrons_per_atom": 5.2, "centre_eV": -1.89, "lower_mark_eV": -3.7, "upper_mark_eV": -0.3}}, "shares_within_0.3_eV_of_the_valence_band_top_percent": {"O 2p": 97, "Ti 3d": 1, "the rest": 2}, "shares_within_0.3_eV_of_the_conduction_band_bottom_percent": {"Ti 3d": 82, "O 2p": 14, "the rest": 4}, "shares_of_the_highest_filled_state_percent": {"O 2p": 99, "the rest": 1}, "shares_of_the_lowest_empty_state_percent": {"Ti 3d": 83, "O 2p": 10, "the rest": 6}}, "ground_state": {"method": "r²SCAN", "program": "our DFT code", "energy_above_hull_meV_per_atom": 26, "magnetic_order": "none"}, "notes_on_the_results": {"notes": ["The remaining notes are on the crystal's structure and ground state.", "Another structure of this formula, one from the Materials Project in space group P4_122, lies 21 meV per atom below the crystal."]}, "run_times": {"this_property": ["Our DFT code, r²SCAN single point with density of states (14 atoms, 6×6×6 k-mesh, 13×13×13 k-mesh for the density of states): 22 s on 16 vCPUs (AMD EPYC)."]}}